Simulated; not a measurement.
{"formula": "Ga7AlP8", "space_group": "F-43m", "property": "quasiparticle band gap", "method": {"name": "G₀W₀ from r²SCAN, without phonons or spin–orbit coupling, but for the values that name the coupling", "program": "dft", "known_error": "In our tests on 44 semiconductors without heavy atoms, none an oxide, G₀W₀ from r²SCAN missed the measured band gap by 0.15 eV on average, and was more often too wide."}, "notes": ["Whether the gap is direct is left open, since the calculated cell is nearly 8 copies of a smaller one, whose bands it folds together.", "For the gap with spin–orbit coupling, each band edge is moved as the coupling moves it in r²SCAN.", "The DFT code gives the quasiparticle levels, and our own scripts extrapolate them in plane waves and k-points and interpolate them onto a denser mesh of k-points."], "values": {"band_gap_eV": 2.41, "gap_type": null, "least_direct_gap_eV": null, "numerical_error_eV": 0.06, "quasiparticle_weight_at_valence_top": 0.78, "quasiparticle_weight_at_conduction_bottom": 0.8, "gap_between_the_same_states_in_r²SCAN_eV": 1.86, "gap_between_the_same_states_with_bare_exchange_eV": 7.2, "band_gap_with_spin_orbit_eV": 2.38}, "structure": {"cell": {"a": 10.912}, "sites": [["Ga", "4a", 0, 0, 0], ["Ga", "24g", 0.0001, 0.25, 0.25], ["Al", "4b", 0.5, 0.5, 0.5], ["P", "16e", 0.375, 0.375, 0.375], ["P", "16e", 0.875, 0.875, 0.875]], "relaxed_in": "r²SCAN", "starting_structure": "an ordered model of a disordered alloy, made by putting other elements into a structure from the Materials Project or the Crystallography Open Database and relaxing it with the learned potential PET-OMat"}, "ground_state": {"method": "r²SCAN", "program": "dft", "energy_above_hull_meV_per_atom": 2, "band_gap_eV": 1.86, "magnetic_order": "none"}, "notes_on_the_results": {"notes": ["On 27 k-points, with the screening and the empty bands cut off at 100 eV, G₀W₀'s gap is an unconverged 2.25 eV. Extrapolating the mesh, from 16 and 27 points, changes that by 0.00 eV. Extrapolating the basis, by runs with harder PAW files and cutoffs of up to 260 eV on a coarser mesh, and by a remainder that is fitted to higher cutoffs in small cells, changes it by +0.15 eV. An edge lies between the mesh's points, where the correction is interpolated. The numerical error is about ±0.06 eV, mostly from the basis."]}, "run_times": {"this_property": ["G₀W₀@r²SCAN quasiparticle energies with their ground state, 6 runs (16 atoms): from 9 s (1 k-point, 805 bands, 100 eV screening cutoff) to 68 s (3×3×3 k-mesh, 805 bands, 100 eV screening cutoff) on 4 vCPUs (AMD EPYC), summing to 3.2 min.", "G₀W₀@r²SCAN quasiparticle energies with their ground state (16 atoms, 1 k-point, 3,192 bands, 260 eV screening cutoff): 33 s on 16 vCPUs (AMD EPYC).", "r²SCAN single point with band energies, 2 runs (16 atoms, 3×3×3 k-mesh): 7 s (bands at 2 k-points) and 11 s (bands at 4 k-points) on 4 vCPUs (AMD EPYC).", "r²SCAN+SOC single point with band energies (16 atoms, 3×3×3 k-mesh, with a search for the band edges over many further k-points): 11 s on 16 vCPUs (AMD EPYC).", "Together these used 26 vCPU-minutes."]}}